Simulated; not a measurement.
{"what": "Modifying a surface, as before an etch: added N, on a rearranged form of bare C54-TiSi₂(001)", "coverage": "24 N atoms in the cell, which is 15.3 per nm², or 3 for each (1×1) cell of the unreconstructed face", "series": "The coverage changes, through 1, 6, 8, 12, 18 and 24 in the cell.", "method": "Plane-wave PAW DFT in our DFT code, with a smooth cutoff centred on 570 eV, a Γ-centred 3×3 mesh, a dipole correction, and Gaussian smearing of 0.2 eV, extrapolated to zero. Slabs and gases were relaxed in r²SCAN+rVV10. RPBE and rev-vdW-DF2 are single points on the r²SCAN+rVV10 structures and lattice, and of those only rev-vdW-DF2 has dispersion. The cell keeps the untreated lattice, so a modified layer can be strained. Energies have no zero-point, thermal or spin–orbit terms, and none is a barrier. Each slab's energy had a search for lower electronic states, spin-polarised ones included. Each gas is the lowest of a few shapes, in each functional's own lowest spin, which needn't be the measured ground state.", "starting_surface": "Ti₃₂Si₆₄, over 156.7 Å². The slab was cut from the bulk crystal, with 4 atomic layers. The lowest 2 are held at the bulk's places. This four-layer slab takes a slight (2×1) distortion, which is calculated and not a measured one. All that, and any count in its name, describes the surface as it was first made. A further search with nothing added, on learned potentials and then in DFT, found a rearranged form, which is the start here. Its energy against the first, in eV a cell, is -1.05 in r²SCAN+rVV10, -0.67 in RPBE and -0.69 in rev-vdW-DF2. Back bonds broken: 12 Si–Ti and 5 Si–Si. New ones: 1 Ti–Ti, 6 Si–Si and 7 Si–Ti. Atoms other than H, N, O, S and halogens that lie over 1.2 Å from the first places that they best match: 5 Si (up to 3.8 Å; 1 lifted, by up to 1.5) and 2 Ti (up to 3.9 Å). Its top, from which heights count, lies 1.5 Å above the first form's. A real surface needn't have this form.", "search": "Basin hopping with short anneals, on the learned potentials PET-MAD-XS and PET-MAD-S (1.6), which have no spin, tried 12,537 structures, with the added atoms on the surface, in its bonds and beneath it. From the lowest, 200 more were tried on another learned potential. The lowest from a search that began on the surface as it was first made was a start and a candidate too. The lowest structures at a neighbouring coverage (after a further search) and with other added elements were also tried here, first on a learned potential. The surface's own atoms could move, but none was added or lost. A structure didn't count if a molecule had come off, if two like added atoms had bonded, if one lay among the held atoms, or if it stood over 6 Å above the starting top. DFT calculated 19 of them and relaxed 11, with PET-MAD-S choosing the optimiser's steps. DFT ranked them without spin, apart from the few that had a search for lower states, and then tried 16 of the others again with spin. The lowest in this cell needn't be the real surface's form, nor one that it can reach.", "known_errors": "This surface's values haven't been checked against measurements. On elemental metals, r²SCAN+rVV10 overbound 14 measured adatoms by a mean 12% of their bonds (0.41 eV), and RPBE erred by 5%. Against nine measured enthalpies of reactions among main-group gases, the bare electronic energies were off by a mean 2% (0.16 eV) in r²SCAN+rVV10, 8% in RPBE, 5% in rev-vdW-DF2 and 2% in HSE06. Against four of tungsten's fluorides, which also lack spin–orbit coupling, r²SCAN+rVV10 overbound by a mean 7% (0.9 eV). Removal energies haven't been checked against measurements, and aren't etch rates. They can jump by several eV between coverages, with how well the hole heals. Of about 1,600 whose remaining atoms another calculation also reached, a fifth were over 10% lower with the rest in its lowest known form. RPBE's removal energies can be far below the others'. In one test each on Si, TiN and HfO₂, relaxing the slabs in RPBE at its own volume raised them by 1, 5 and 19% (up to 0.65 eV), which closed under a fifth of that difference. A second search, twice as hard and from another seed, ended over 0.05 eV a cell above or below the first in 3 of 78 plain overlayers, and in 33 of 76 rebuilt layers. Those 33 differed by a median 3% of the mean reaction energy (0.04 eV), and four by over 10%. On the same structures and one k-point, VASP differed from our DFT code by a mean 0.7% in both 173 reaction energies (0.01 eV) and 100 removal energies (0.03 eV). Lower structures can still have been missed. A rebuilt layer's shift of levels depends on the structure that its search ended in, which all the methods share. In 76 such layers a second search moved it by a mean 22% (0.24 eV) in r²SCAN+rVV10, and by up to 2 eV, with a change of sign. It moved 78 plain overlayers' shifts by a mean 4%, and seven of those by 0.05 to 0.5 eV.", "lowest_structure_in_r²SCAN+rVV10": "Back bonds broken in the cell: 54. Added atoms that lie beneath a neighbour: 8. Atoms other than H, N, O, S and halogens that lie over 1.2 Å from the starting places that they best match: 5 Si (up to 2.9 Å) and 4 Ti (up to 4.1 Å; 2 lifted by over 1.5 Å, and at most 2.4). With so many moved, another matching of the atoms could give far fewer broken and new bonds. New bonds among the surface's own atoms: 5 Si–Ti and 3 Si–Si. These changes count from a shifted, turned or mirrored copy of the starting surface, which is nearer to this structure. These changes count from the rearranged start. Of the back bonds of the surface as it was first made it breaks fewer (51), so some may only undo that rearrangement.", "reaction_energies_eV (negative is downhill)": [{"reaction": "1/2 N₂(g) → N(surface)", "mean_from_the_starting_surface": {"r²SCAN+rVV10": -1.72, "RPBE": -1.01, "rev-vdW-DF2": -1.52}, "methods_on_its_sign": "they agree", "mean_from_18_to_24_in_the_cell": {"r²SCAN+rVV10": -1.77, "RPBE": -1.02, "rev-vdW-DF2": -1.51}}, {"reaction": "N(g) → N(surface)", "mean_from_the_starting_surface": {"r²SCAN+rVV10": -6.52, "RPBE": -6.07, "rev-vdW-DF2": -6.68}, "methods_on_its_sign": "they agree"}, {"reaction": "NH₃(g) → N(surface) + 3/2 H₂(g)", "mean_from_the_starting_surface": {"r²SCAN+rVV10": -0.73, "RPBE": -0.21, "rev-vdW-DF2": -0.68}, "methods_on_its_sign": "they agree"}], "taking_off_an_atom": {"about": "The energy to take one atom of the surface into the gas, alone or with ligands from within 5 Å. PET-MAD-S ranked up to 12 unlike atoms that have enough within that reach, mostly with only their own and the nearest others, and DFT relaxed what the easiest of those left behind. That had no further search, so each value is an upper bound on its reaction's energy in this cell. A lone atom was taken from a modified site. Bonds and moves are net changes, since a like atom can drop into the hole. Only these products were tried.", "from_this_surface": [{"leaves_as": "Ti(g)", "its_unpaired_electrons_in_r²SCAN+rVV10": 4, "energy_eV": {"r²SCAN+rVV10": 7.7, "RPBE": 7.07, "rev-vdW-DF2": 7.97}, "methods_on_the_sign": "they agree", "bonds_cut": {"Si–Ti": 4, "Ti–N": 2}, "atoms_tried": 8, "largest_move_of_the_rest_Å": 0.27}], "from_the_starting_surface": [{"leaves_as": "Ti(g)", "its_unpaired_electrons_in_r²SCAN+rVV10": 4, "energy_eV": {"r²SCAN+rVV10": 6.74, "RPBE": 6.46, "rev-vdW-DF2": 7.1}, "methods_on_the_sign": "they agree", "bonds_cut": {"Ti–Ti": 1, "Si–Ti": 6}, "atoms_tried": 8, "largest_move_of_the_rest_Å": 0.59}]}, "the_modified_layer": {"about": "All in r²SCAN+rVV10, as means over each group. For the surface's own atoms, two numbers are the values before and after the modification. Bonds are judged by distance. A back bond joins two of the starting surface's atoms, other than H and terminal groups, and counts as broken once it's 25% longer or another atom has gone into it. ICOHP (more negative for a stronger covalent bond, and not a bond energy) and the bond order ICOBI come from our DFT code's own, still provisional projection, and compare only between bonds of the same elements. Bader's charges are left out where their basins are in doubt. Löwdin's depend on the projection, and show only trends.", "added_atoms": [{"atoms": "13 N, bonded to 2 Si and 1 Ti", "height_over_those_Å": 0.66, "Bader_charge_e": -2.16, "Löwdin_charge_e": -0.95, "N–Ti": {"length_Å": 2.009, "range_Å": [1.91, 2.15], "ICOHP_eV": -4.01, "ICOBI": 0.73}, "N–Si": {"length_Å": 1.713, "range_Å": [1.66, 1.78], "ICOHP_eV": -8.57, "ICOBI": 0.84}}, {"atoms": "6 N, bonded to 2 Si and 2 Ti, with at least one of those over 0.6 Å above it", "height_over_those_Å": -0.02, "Bader_charge_e": -2.16, "Löwdin_charge_e": -0.96, "N–Ti": {"length_Å": 2.089, "range_Å": [1.92, 2.29], "ICOHP_eV": -3.3, "ICOBI": 0.53}, "N–Si": {"length_Å": 1.761, "range_Å": [1.69, 1.8], "ICOHP_eV": -7.37, "ICOBI": 0.69}}, {"atoms": "3 N, bonded to 2 Si and 2 Ti", "height_over_those_Å": 0.52, "Bader_charge_e": -2.2, "Löwdin_charge_e": -0.91, "N–Ti": {"length_Å": 2.116, "range_Å": [1.97, 2.31], "ICOHP_eV": -3.03, "ICOBI": 0.49}, "N–Si": {"length_Å": 1.757, "range_Å": [1.72, 1.82], "ICOHP_eV": -7.75, "ICOBI": 0.75}}, {"atoms": "2 N, bonded to 2 Si and 1 Ti, with at least one of those over 0.6 Å above it", "height_over_those_Å": -0.01, "Bader_charge_e": -2.06, "Löwdin_charge_e": -0.91, "N–Ti": {"length_Å": 1.887, "ICOHP_eV": -5.0, "ICOBI": 1.0}, "N–Si": {"length_Å": 1.713, "ICOHP_eV": -8.31, "ICOBI": 0.77}}], "lowest_and_highest_added_atom_over_the_starting_top_Å": [-1.68, 1.06], "mean_distance_to_the_nearest_like_added_atom_Å": {"N": 2.61}, "the_surface's_atoms": [{"atoms": "1 Si, bonded to 1 N of the added atoms", "rise_Å": -0.01, "Bader_charge_e": [-0.65, 0.49], "change_of_Löwdin_charge_e": 0.49, "back_bonds_an_atom": {"before": 5.0, "kept": 5.0, "new": {"Si": 1.0}}, "kept_back_bonds": {"to": "Si, Ti", "length_Å": [2.615, 2.641], "ICOHP_eV": [-2.16, -1.91], "ICOBI": [0.388, 0.31]}}, {"atoms": "4 Si, bonded to 2 N of the added atoms", "rise_Å": 0.14, "Bader_charge_e": [-0.65, 1.37], "change_of_Löwdin_charge_e": 0.85, "back_bonds_an_atom": {"before": 5.8, "kept": 3.2, "broken": 2.5, "new": {"Ti": 0.2, "Si": 0.8}}, "kept_back_bonds": {"to": "Si, Ti", "length_Å": [2.586, 2.638], "ICOHP_eV": [-2.32, -2.02], "ICOBI": [0.389, 0.299]}}, {"atoms": "5 Si, bonded to 3 N of the added atoms", "rise_Å": 0.34, "Bader_charge_e": [-0.62, 2.49], "change_of_Löwdin_charge_e": 1.39, "back_bonds_an_atom": {"before": 5.4, "kept": 1.2, "broken": 4.2, "new": {"Si": 0.6, "Ti": 0.2}}, "kept_back_bonds": {"to": "Si, Ti", "length_Å": [2.662, 2.682], "ICOHP_eV": [-2.19, -1.75], "ICOBI": [0.381, 0.255]}}, {"atoms": "6 Si, bonded to 4 N of the added atoms", "rise_Å": 0.86, "Bader_charge_e": [-0.57, 3.18], "change_of_Löwdin_charge_e": 1.66, "back_bonds_an_atom": {"before": 5.5, "kept": 0.8, "broken": 4.7, "new": {"Ti": 0.5}}, "kept_back_bonds": {"to": "Ti", "length_Å": [2.707, 2.72], "ICOHP_eV": [-1.8, -0.39], "ICOBI": [0.399, 0.054]}}, {"atoms": "7 Ti, bonded to 1 N of the added atoms", "rise_Å": 0.06, "Bader_charge_e": [1.26, 1.39], "change_of_Löwdin_charge_e": 0.14, "back_bonds_an_atom": {"before": 9.4, "kept": 8.4, "broken": 1.0, "new": {"Si": 0.4}}, "kept_back_bonds": {"to": "Si, Ti", "length_Å": [2.712, 2.742], "ICOHP_eV": [-1.53, -1.47], "ICOBI": [0.292, 0.281]}}, {"atoms": "1 Ti, bonded to 2 N of the added atoms", "rise_Å": -0.13, "Bader_charge_e": [1.23, 1.53], "change_of_Löwdin_charge_e": 0.24, "back_bonds_an_atom": {"before": 6.0, "kept": 4.0, "broken": 2.0, "new": {"Si": 1.0}}, "kept_back_bonds": {"to": "Si", "length_Å": [2.555, 2.617], "ICOHP_eV": [-2.11, -1.69], "ICOBI": [0.435, 0.33]}}, {"atoms": "4 Ti, bonded to 3 N of the added atoms", "rise_Å": 0.01, "Bader_charge_e": [1.24, 1.69], "change_of_Löwdin_charge_e": 0.38, "back_bonds_an_atom": {"before": 7.2, "kept": 4.2, "broken": 3.0, "new": {"Si": 0.5}}, "kept_back_bonds": {"to": "Si, Ti", "length_Å": [2.654, 2.717], "ICOHP_eV": [-1.73, -1.32], "ICOBI": [0.366, 0.258]}}, {"atoms": "1 Ti, bonded to 4 N of the added atoms", "rise_Å": 0.1, "Bader_charge_e": [1.2, 1.85], "change_of_Löwdin_charge_e": 0.5, "back_bonds_an_atom": {"before": 7.0, "kept": 3.0, "broken": 4.0, "new": {"Si": 3.0}}, "kept_back_bonds": {"to": "Si, Ti", "length_Å": [2.683, 2.821], "ICOHP_eV": [-1.73, -1.03], "ICOBI": [0.431, 0.227]}}, {"atoms": "2 lifted Ti, bonded to 4 N of the added atoms", "rise_Å": 2.28, "Bader_charge_e": [1.28, 1.9], "change_of_Löwdin_charge_e": 0.62, "size_of_the_Hirshfeld_moment_μB": [0, 0.46], "back_bonds_an_atom": {"before": 6.0, "kept": 1.5, "broken": 4.5, "new": {"Si": 1.0}}, "kept_back_bonds": {"to": "Si", "length_Å": [2.643, 2.7], "ICOHP_eV": [-1.9, -0.47], "ICOBI": [0.434, 0.068]}}], "broken_back_bonds_in_the_cell": 54, "the_cell's_net_and_summed_absolute_moments_μB": {"after": [0.99, 1.0]}}, "levels_eV": {"work_function_before_and_after": {"r²SCAN+rVV10": [4.5, 4.4], "RPBE": [4.3, 4.2], "rev-vdW-DF2": [4.58, 4.59]}, "its_change": {"r²SCAN+rVV10": -0.1, "RPBE": -0.1, "rev-vdW-DF2": 0.01}}, "other_structures": {"others_that_r²SCAN+rVV10_relaxed_to_within_0.01_to_0.2_eV_a_cell": 1, "some_with_other_sites_or_bonds (which needn't be the next lowest)": [{"r²SCAN+rVV10_energy_above_this_one_eV_a_cell": 0.16, "added_atoms": "14 N bonded to 2 Si and 1 Ti; 4 N bonded to 2 Si and 1 Ti, with at least one of those over 0.6 Å above it; 4 N bonded to 2 Si and 2 Ti, with at least one of those over 0.6 Å above it; 2 N bonded to 2 Si and 2 Ti. Broken bonds of the surface's own: 49. New ones: 5."}]}, "structure": {"about": "Relaxed in r²SCAN+rVV10, in Cartesian Å, and without its 48 deepest atoms.", "cell": [[12.547, 0.0, 0.0], [-1.763, 12.492, 0.0], [0.0, 0.0, 26.0]], "added": ["N 4.52 12.39 11.04", "N 7.72 5.09 10.68", "N 0.76 11.04 10.61", "N 10.81 5.87 10.58", "N 0.12 8.17 9.88", "N 6.10 2.80 9.88", "N 10.37 11.62 9.82", "N 4.22 0.81 9.78", "N 3.52 10.53 9.62", "N 5.05 5.66 9.53", "N 0.50 3.88 9.50", "N 8.84 2.60 9.44", "N 9.88 8.17 9.42", "N 6.33 10.33 9.42", "N 7.33 7.42 9.35", "N 1.57 0.95 9.21", "N 2.38 5.92 9.20", "N 3.17 3.17 8.62", "N 6.77 0.25 8.57", "N 3.98 8.13 8.48", "N 11.02 1.57 8.45", "N -0.28 10.61 8.38", "N -0.64 6.18 8.34", "N 7.11 4.61 8.30"], "others": ["Ti 2.60 11.72 10.78", "Ti 8.99 6.52 10.66", "Si 5.91 1.14 9.88", "Si 7.57 3.63 9.72", "Si 5.02 11.37 9.71", "Si -0.50 11.84 9.64", "Si 11.31 7.25 9.61", "Si 0.71 9.68 9.49", "Si 6.71 5.86 9.46", "Si 11.60 4.79 9.41", "Si 9.27 12.33 8.76", "Si 1.92 4.38 8.69", "Si 3.11 1.42 8.66", "Si 3.89 6.41 8.60", "Si 10.16 3.17 8.51", "Ti 5.08 3.85 8.48", "Si 2.84 9.47 8.46", "Ti 10.26 9.98 8.44", "Ti 5.94 8.66 8.41", "Ti 0.33 2.22 8.39", "Ti 1.14 7.17 8.39", "Si 7.61 10.78 8.32", "Ti 8.63 0.96 8.30", "Si 8.60 7.91 8.23", "Ti 6.37 0.06 6.50", "Si 3.55 0.49 6.43", "Ti -0.06 10.89 6.42", "Ti 7.15 4.69 6.38", "Ti 2.70 3.19 6.36", "Si 4.40 5.32 6.35", "Ti -0.82 6.24 6.34", "Si 9.83 11.46 6.33", "Ti 3.62 7.85 6.32", "Ti 10.79 1.53 6.32", "Si 2.73 10.52 6.31", "Si 9.92 4.17 6.31", "Si 9.01 6.63 6.29", "Si 1.85 5.67 6.28", "Ti 8.09 9.38 6.26", "Si 7.24 11.97 6.25", "Si 0.00 3.63 6.23", "Si 5.44 2.59 6.22", "Si 6.37 7.27 6.22", "Si 5.36 9.95 6.22", "Si 1.01 1.02 6.20", "Si 0.93 8.32 6.20", "Si 10.79 8.83 6.20", "Si 8.10 2.07 6.19"]}, "run_times": ["r²SCAN+rVV10 relaxation of the starting surface in our DFT code, with other functionals' single points, 2 runs (96 atoms): 1,681 to 2,673 s each on 16 vCPUs (AMD EPYC, Intel Xeon).", "r²SCAN+rVV10 relaxations of a gas in our DFT code, with other functionals' single points, 5 runs (1 to 4 atoms): 29 to 352 s each on 8 vCPUs (AMD EPYC, Intel Xeon).", "r²SCAN+rVV10 relaxations with the treatment undone, in our DFT code (96 atoms): 175 s on 32 vCPUs (AMD EPYC).", "r²SCAN+rVV10 relaxations of the surfaces that products leave behind, in our DFT code, with other functionals' single points, 2 runs (95 to 119 atoms): 4,599 to 4,772 s each on 32 vCPUs (Intel Xeon).", "basin hopping on the learned potentials PET-MAD-XS and PET-MAD-S (1.6), 5 runs (120 atoms): 2,322 to 3,904 s each on 16 vCPUs (AMD EPYC, Intel Xeon).", "random changes to structures, with no calculation: 7 s on 4 vCPUs (Intel Xeon).", "relaxations with a learned potential, and not DFT, 3 runs (120 atoms): 3 to 32 s each on one shared H100.", "r²SCAN+rVV10 relaxations of a coverage's candidates in our DFT code, with other functionals' single points, 2 runs (120 atoms): 2,813 to 13,298 s each on 32 vCPUs (AMD EPYC, Intel Xeon)."]}